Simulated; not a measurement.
{"formula": "SrMoO4", "space_group": "I4_1/a", "property": "the cohesive energy, and the share of it that comes from correlation", "method": {"name": "AFQMC on cohesion, starting from the crystal as relaxed in r²SCAN", "program": "Our DFT code; VASP 6.6.1", "as_run": ["Our DFT code calculated the energy by auxiliary-field quantum Monte Carlo (AFQMC) for the structure that r²SCAN relaxed, in a supercell of 12 atoms at one k-point, with a basis made from PBEsol's orbitals. VASP carried it to the infinite crystal by the random-phase approximation (RPA) on Hartree–Fock orbitals."], "by_quantity": ["cohesive energy: AFQMC"], "in_general": "Auxiliary-field quantum Monte Carlo (AFQMC), without a constraint, in a supercell of up to 168 electrons, carried to the infinite crystal by Hartree–Fock and the random-phase approximation (RPA). It leaves out vibrations and spin–orbit coupling. Our DFT code does the random walk, with harder atomic datasets than a ground state's, at their own cutoff. VASP gives Hartree–Fock and the RPA. Our own scripts choose the supercells, extrapolate in the basis and the k-mesh, and add the parts.", "caveats": ["The error is judged from tests against measurements, the walk's noise and the supercell's shape."]}, "notes": ["Our DFT code calculated the energy by auxiliary-field quantum Monte Carlo (AFQMC) for the structure that r²SCAN relaxed, in a supercell of 12 atoms at one k-point, with a basis made from PBEsol's orbitals. VASP carried it to the infinite crystal by the random-phase approximation (RPA) on Hartree–Fock orbitals.", "The error is judged from tests against measurements, the walk's noise and the supercell's shape. Much of it cancels between two forms of one formula, whose corrections have differed by about 0.02 eV per atom in our runs. The walk had 247 orbitals, and was carried to a complete basis by walking with more for each electron in the same cell. The last part of that way is by a rule that we fitted on smaller crystals and free atoms. It adds 0.48 eV per atom to the crystal's energy, which the free atoms' calculated part largely cancels."], "caution": "Some of these results are doubtful; see the notes after them.", "structure": {"origin_choice": 2, "cell": {"a": 5.411, "c": 11.987}, "sites": [["Sr", "4a", 0, 0.25, 0.125], ["Mo", "4b", 0, 0.25, 0.625], ["O", "16f", 0.138, 0.0137, 0.7065]], "relaxed_in": "r²SCAN", "starting_structure": "a measured one from the Crystallography Open Database"}, "values": {"cohesive_energy_by_AFQMC_in_eV_per_atom": 5.87, "correction_by_AFQMC_to_the_cohesive_energy_in_eV_per_atom": -0.03, "share_of_the_cohesive_energy_that_comes_from_correlation_in_%": 49}, "notes_on_the_results": {"notes": ["Cohesive energy by AFQMC: 5.87 ± 0.10 eV per atom, from free atoms that are calculated in the same way, without zero-point motion.", "r²SCAN itself gives 5.90 eV per atom, so the correction by AFQMC is −0.03 ± 0.10.", "That correction is no more than its error, so it doesn't settle whether the two methods disagree.", "On the same structure, Hartree–Fock gives 3.00 eV per atom, and with the RPA's correlation on its orbitals it gives 5.14. The walk adds 0.73 to that, since the RPA overstates the free atoms' correlation more than the crystal's. So correlation gives 49 ± 1% of the cohesive energy."], "on_the_method": {"uncertainty_of_the_calculation": {"cohesive energy": "0.1 eV per atom"}}}, "run_times": {"this_calculation": ["Our DFT code, PBEsol ground state (12 atoms, 3×3×3 k-mesh): 7 s on 4 vCPUs (Intel Xeon).", "Our DFT code, free-projection AFQMC energy with its PBEsol orbitals (12 atoms, 1 k-point, 76 correlated electrons, 247 orbitals, statistical error of 1.8 meV per atom): 20 min on 32 vCPUs (Intel Xeon).", "Our DFT code, free-projection AFQMC energy with its PBEsol orbitals (12 atoms, 1 k-point, 76 correlated electrons, 456 orbitals, statistical error of 2.1 meV per atom): 44 min on 60 vCPUs (AMD EPYC)."]}}